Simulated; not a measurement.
{"formula": "Cr2B", "space_group": "I4/mcm", "property": "surface energy and work function", "of": {"face": "(1 1 0)", "terminations": ["Cr, with 2 B at 0.61 Å beneath it as cut", "2 Cr, with Cr at 1.20 Å beneath it as cut"]}, "method": {"name": "r²SCAN on a slab", "program": "dft", "known_error": "In our r²SCAN tests, work functions were 0.2 eV too low on average and up to 0.7 (37 faces of 16 crystals), and five elements' mean surface energies within 21% of measurement; compounds' are untested."}, "notes": ["The slab has no spin, so any moment that Cr would take up at the face is left out.", "The surface stress is rough: in our test on one face of a metal, it went from 0.8 to 1.9 N/m with the mesh and the thickness.", "The cut breaks 58.7 Cr–Cr (2.40 to 2.72 Å) and 26.1 Cr–B (2.18 Å) bonds per nm², for the two new faces together.", "The slab's two sides differ, so its energy and stress are their means, and any pair of numbers is in the order of the terminations.", "The slab is bare and stoichiometric. A learned potential (PET-OMat) chose its cut and starting positions, from which r²SCAN relaxed it, with its middle held. A reconstruction may have been missed, and no other thickness was tried.", "The remaining notes are on the crystal's structure and ground state.", "A real form can lie above another if it is made at high pressure or temperature. DFT can also misrank two forms, as r²SCAN puts rutile above anatase, and hcp Co above bcc.", "r²SCAN puts the magnetic metals Cr, Fe and Co too low in energy beside many of their compounds, so one that has been made can seem unstable, most of all where that element is among its competing phases."], "values": {"mean_surface_energy_J_per_m2": 4.12, "work_function_eV": [3.67, 4.84], "mean_tensile_surface_stress_averaged_over_directions_N_per_m": 2.9, "outer_atoms_move_out_from_slab_middle_A": [{"Cr": -0.18}, {"Cr": -0.12}]}, "measured": ["Measured on Cr2B (Fddd): work function 2.46 eV (extrapolated to 0 K from linear high-temperature dependence).", "Measured on Cr2B (phase not stated): work function 2.58 eV (298 K).", "Measured on Cr2B (phase not stated): work function 2.46 eV (thermionic emission)."], "structure": {"cell": {"a": 5.108, "c": 4.245}, "sites": [["Cr", "8h", 0.166, 0.666, 0], ["B", "4a", 0, 0, 0.25]], "relaxed_in": "r²SCAN", "starting_structure": "a measured one from the Crystallography Open Database", "slab": {"atoms": 24, "thickness_A": 14.4, "surface_cell": {"a": 4.19, "b": 4.19, "gamma": 119.1}}}, "ground_state": {"method": "r²SCAN", "program": "dft", "energy_above_hull_meV_per_atom": 66, "magnetic_order": "none"}, "notes_on_the_results": {"notes": ["The remaining notes are on the crystal's structure and ground state.", "Another structure of this formula, one from the Materials Project in space group Fddd, lies 7 meV per atom below the crystal."]}, "run_times": {"this_property": ["The learned potential PET-OMat, first guess at the structure, which DFT may not use (6 atoms): 9 s on 4 vCPUs (Intel Xeon).", "The learned potential PET-OMat, screening and relaxations of candidate slabs, 4 runs (at most 112 atoms): from 47 s (1 face) to 3.2 min (13 faces) on 16 vCPUs (AMD EPYC), summing to 5.9 min.", "r²SCAN relaxation in a fixed cell, 4 runs (cell with vacuum): from 24 s (24 atoms, 81 k-points, 6 steps) to 1.9 min (60 atoms, 36 k-points, 7 steps) on 16 vCPUs (AMD EPYC), summing to 4.0 min.", "r²SCAN single point, 5 runs: from 25 s (24 atoms, 169 k-points, cell with vacuum) to 74 s (60 atoms, 81 k-points, cell with vacuum) on 16 vCPUs (AMD EPYC), summing to 3.7 min.", "r²SCAN single point, 3 runs (6 atoms): from 30 s (3,042 k-points) to 34 s (3,718 k-points) on 4 vCPUs (AMD EPYC), summing to 97 s.", "Together these used 3.7 vCPU-hours.", "These runs were for 4 cuts of its faces together."]}}